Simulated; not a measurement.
{"formula": "LuNpO4", "space_group": "P4/mmm", "property": "band gap", "method": {"name": "HSE06, without phonons or spin–orbit coupling", "program": "dft", "known_error": "We have no test on such magnets, and in our tests on four magnetic dioxides of actinides HSE06 missed the measured gap by 0.3 eV on average."}, "notes": ["The least direct gap is taken within one spin.", "HSE06 with spin–orbit coupling isn't set up here for magnets.", "Spin–orbit coupling, which is left out, splits a partly filled f shell, and may change this gap markedly.", "The remaining notes are on the crystal's structure and ground state.", "A partly filled 5f shell has several states in r²SCAN, and a calculation can end in one that is up to 0.1 eV per atom above the lowest, with another gap and another ranking of the magnetic orders.", "The ground state's moments on neptunium are the spins alone, without the orbital moments that spin–orbit coupling brings. The real moments on neptunium, and their order, may be quite different, or they may vanish.", "r²SCAN puts the filled 5f levels of neptunium too high and the empty ones too low, so the real gap may be much wider than r²SCAN's, as it was by 1.5 to 2 eV in our tests of three dioxides.", "The ground state's two gaps alone don't show whether spin–orbit coupling has inverted the bands.", "r²SCAN can choose the wrong magnetic order, or give one to a crystal that really has none."], "caution": "The crystal's structure or ground state is in some doubt; see the notes after the results.", "structure": {"cell": {"a": 3.732, "c": 5.265}, "sites": [["Lu", "1a", 0, 0, 0], ["Np", "1d", 0.5, 0.5, 0.5], ["O", "4i", 0, 0.5, 0.258]], "relaxed_in": "r²SCAN", "starting_structure": "a calculated one, made by putting other elements into a structure from the Materials Project or the Crystallography Open Database and relaxing it with the learned potential PET-OMat"}, "values": {"band_gap_eV": 2.23, "gap_type": "indirect", "valence_top_at": "M", "conduction_bottom_at": "Z", "least_direct_gap_eV": 2.52, "least_direct_gap_at": "M", "band_gap_with_spin_orbit_eV": null}, "ground_state": {"method": "r²SCAN", "program": "dft", "energy_above_hull_meV_per_atom": 47, "band_gap_eV": 0.38, "band_gap_with_spin_orbit_eV": 0.21, "magnetic_order": "ferromagnetic", "kind_of_order_is_decided_in_this_method": false}, "notes_on_the_results": {"notes": ["Both edges belong to the majority spin.", "The remaining notes are on the crystal's structure and ground state.", "The crystal lies 47 meV per atom above another structure of this formula, one built by analogy with a form of TlNpO₄, in space group I4/mcm.", "The magnetic order is undecided, since the lowest states are too close to rank with confidence.", "The gap depends on the order: in r²SCAN and on the same k-points, another state, with opposed spins and no net moment, has a gap that is 0.06 eV wider."]}, "run_times": {"this_property": ["HSE06 single point with band energies, 2 runs (6 atoms, 108 k-points, bands at 4 k-points, spin-polarised): 39 s to 1.8 min each on 16 vCPUs.", "PBEsol+U single point, 2 runs (6 atoms, 32 k-points, spin-polarised): 4 s each on 4 vCPUs (AMD EPYC).", "PBEsol+U search for the lowest filling of the orbitals (6 atoms, 32 k-points, spin-polarised, light settings): 9 s on 4 vCPUs (AMD EPYC).", "Together these used 41 vCPU-minutes."]}}